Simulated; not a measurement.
{"formula": "Ta3Ge", "space_group": "I-4", "property": "Raman spectrum", "method": {"name": "harmonic modes at Γ, from force constants by perturbation theory in r²SCAN", "program": "The DFT code, with our own scripts for the modes and their symmetries", "known_error": "In our tests on 8 metals, half of 23 measured Raman lines were met within 2.1%, but three were 13 to 15% off."}, "notes": ["Only a few kinds of bond are examined in naming a mode's motion, so it may also stretch others.", "The lines' areas aren't calculated.", "The k-points can move a metal's low modes far: in our tests a denser mesh raised one by half in one metal, and made a large imaginary one real in another.", "The values leave out spin–orbit coupling.", "The remaining notes are on the crystal's structure and ground state.", "A real form can lie above another if it is made at high pressure or temperature. DFT can also misrank two forms, as r²SCAN puts rutile above anatase, and hcp Co above bcc."], "caution": "Some of these results are doubtful; see the notes after them.", "values": {"lines_allowed_by_symmetry": 34, "strongest_line_cm-1": null, "strongest_line_percent_of_area": null, "strongest_line_efficiency_1e-9_per_cm_per_sr": null, "total_efficiency_1e-9_per_cm_per_sr": null, "lines": [{"frequency_cm-1": 43, "symmetry": "A", "kinetic_energy_and_motion": "Ta 88%"}, {"frequency_cm-1": 62, "symmetry": "A", "kinetic_energy_and_motion": "Ta 74%, Ge 26%"}, {"frequency_cm-1": 65, "symmetry": "E", "kinetic_energy_and_motion": "Ta 85%"}, {"frequency_cm-1": 77, "symmetry": "B", "kinetic_energy_and_motion": "Ta 79%, Ge 21%"}, {"frequency_cm-1": 79, "symmetry": "E", "kinetic_energy_and_motion": "Ta 91%"}, {"frequency_cm-1": 95, "symmetry": "B", "kinetic_energy_and_motion": "Ta 85%"}, {"frequency_cm-1": 106, "symmetry": "A", "kinetic_energy_and_motion": "Ta 100%"}, {"frequency_cm-1": 107, "symmetry": "E", "kinetic_energy_and_motion": "Ta 87%"}, {"frequency_cm-1": 116, "symmetry": "B", "kinetic_energy_and_motion": "Ta 95%"}, {"frequency_cm-1": 116, "symmetry": "E", "kinetic_energy_and_motion": "Ta 97%"}, {"frequency_cm-1": 120, "symmetry": "A", "kinetic_energy_and_motion": "Ta 88%"}, {"frequency_cm-1": 121, "symmetry": "E", "kinetic_energy_and_motion": "Ta 97%"}, {"frequency_cm-1": 123, "symmetry": "B", "kinetic_energy_and_motion": "Ta 99%"}, {"frequency_cm-1": 126, "symmetry": "A", "kinetic_energy_and_motion": "Ta 100%"}, {"frequency_cm-1": 140, "symmetry": "B", "kinetic_energy_and_motion": "Ta 99%"}, {"frequency_cm-1": 141, "symmetry": "A", "kinetic_energy_and_motion": "Ta 99%"}, {"frequency_cm-1": 146, "symmetry": "E", "kinetic_energy_and_motion": "Ta 99%"}, {"frequency_cm-1": 147, "symmetry": "A", "kinetic_energy_and_motion": "Ta 95%"}, {"frequency_cm-1": 148, "symmetry": "B", "kinetic_energy_and_motion": "Ta 99%"}, {"frequency_cm-1": 149, "symmetry": "E", "kinetic_energy_and_motion": "Ta 96%"}, {"frequency_cm-1": 160, "symmetry": "A", "kinetic_energy_and_motion": "Ta 99%"}, {"frequency_cm-1": 163, "symmetry": "B", "kinetic_energy_and_motion": "Ta 98%"}, {"frequency_cm-1": 165, "symmetry": "E", "kinetic_energy_and_motion": "Ta 98%"}, {"frequency_cm-1": 167, "symmetry": "B", "kinetic_energy_and_motion": "Ta 97%"}, {"frequency_cm-1": 178, "symmetry": "A", "kinetic_energy_and_motion": "Ta 99%"}, {"frequency_cm-1": 220, "symmetry": "E", "kinetic_energy_and_motion": "Ge 72%, Ta 28%; stretches Ta–Ge"}, {"frequency_cm-1": 223, "symmetry": "B", "kinetic_energy_and_motion": "Ge 71%, Ta 29%; stretches Ta–Ge"}, {"frequency_cm-1": 226, "symmetry": "A", "kinetic_energy_and_motion": "Ge 74%, Ta 26%; stretches Ta–Ge"}, {"frequency_cm-1": 263, "symmetry": "A", "kinetic_energy_and_motion": "Ge 85%; stretches Ta–Ge"}, {"frequency_cm-1": 265, "symmetry": "B", "kinetic_energy_and_motion": "Ge 85%, Ta 15%; stretches Ta–Ge"}, {"frequency_cm-1": 268, "symmetry": "E", "kinetic_energy_and_motion": "Ge 85%, Ta 15%; stretches Ta–Ge"}, {"frequency_cm-1": 273, "symmetry": "B", "kinetic_energy_and_motion": "Ge 83%, Ta 17%; stretches Ta–Ge"}, {"frequency_cm-1": 274, "symmetry": "E", "kinetic_energy_and_motion": "Ge 82%, Ta 18%; stretches Ta–Ge"}, {"frequency_cm-1": 279, "symmetry": "A", "kinetic_energy_and_motion": "Ge 82%, Ta 18%; stretches Ta–Ge"}], "optical_modes_by_where_symmetry_allows_them": {"Raman": "12A", "Raman and infrared": "11B + 11E"}}, "structure": {"cell": {"a": 10.354, "c": 5.157}, "sites": [["Ta", "8g", 0.0152, 0.1441, 0.2404], ["Ta", "8g", 0.084, 0.5986, 0.0205], ["Ta", "8g", 0.1893, 0.7151, 0.4903], ["Ge", "8g", 0.0271, 0.2093, 0.7366]], "relaxed_in": "r²SCAN", "starting_structure": "a calculated one from the Materials Project"}, "ground_state": {"method": "r²SCAN", "program": "dft", "energy_above_hull_meV_per_atom": 19, "magnetic_order": "none"}, "notes_on_the_results": {"notes": ["In r²SCAN the crystal has no gap, so any laser would be in resonance.", "A separate calculation of its harmonic spectrum, by frozen waves, found no imaginary mode at its own wavevectors.", "The remaining notes are on the crystal's structure and ground state.", "The crystal lies 19 meV per atom above another structure of this formula, one from the Materials Project in space group P4_2/n."]}, "run_times": {"this_property": ["r²SCAN DFPT Γ-point phonons with their ground state (16 atoms, 320 k-points): 86 min on 16 vCPUs (Intel Xeon)."]}}